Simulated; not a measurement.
{"formula": "Ca3Al2Si3O12", "space_group": "Ia-3d", "property": "the electronic and static permittivities, Born charges and optical vibrations at Γ", "method": {"name": "a repeat of the dielectric response, starting from the crystal as relaxed in r²SCAN", "program": "VASP 6.6.1", "run_in": "r²SCAN", "the_first_calculation_was_run_in": "r²SCAN", "as_run": ["VASP calculated the response to a field from finite fields, and the vibrations at Γ from displacements in r²SCAN, for the crystal as our DFT code relaxed it."], "by_quantity": ["birefringence: r²SCAN, of the electrons alone, at long wavelengths; in size", "refractive index: r²SCAN, of the electrons alone, at long wavelengths"], "the_first_calculation_in_general": "Perturbation theory gives the electronic permittivity and, except in most magnets, the Born charges. Where it can't take the ground state's functional, another stands in. Harmonic vibrations give the ions' part. Against measurements, r²SCAN's electronic permittivity was typically 5% off (HSE06's 2%), at worst 31% high or 66% low, and the top frequency 3%. Across 120 crystals, r²SCAN's static permittivity was typically 4% off below 20, and 21% above. Our DFT code gives the electrons' response and force constants. A repeat uses VASP. Our own scripts take slopes where runs give only forces or Berry phases, impose symmetry and sum rules, find the modes, and apply Gonze and Lee's formulas.", "caveats": ["VASP's response to a field is on a fixed k-mesh, and unlike our DFT code's has no test of its own error."]}, "notes": ["VASP calculated the response to a field from finite fields, and the vibrations at Γ from displacements in r²SCAN, for the crystal as our DFT code relaxed it.", "VASP's response to a field is on a fixed k-mesh, and unlike our DFT code's has no test of its own error. We set its finite fields up to 2.5 times as strong as those from which VASP warns of tunnelling."], "structure": {"cell": {"a": 11.846}, "sites": [["Ca", "24c", 0.125, 0, 0.25], ["Al", "16a", 0, 0, 0], ["Si", "24d", 0.375, 0, 0.25], ["O", "96h", 0.0383, 0.0451, 0.6512]], "relaxed_in": "r²SCAN", "starting_structure": "a measured one from the Crystallography Open Database"}, "values": {"electronic_permittivity": 3.05, "static_permittivity": 8.6, "refractive_index": 1.745, "birefringence": 0, "lowest_optical_vibration_at_Γ_in_cm⁻¹": 153, "highest_vibration_at_Γ_without_the_longitudinal_shift_in_cm⁻¹": 1008, "highest_vibration_at_Γ_with_the_longitudinal_shift_in_cm⁻¹": 1008}, "notes_on_the_results": {"notes": ["Electronic permittivity ε∞, with the ions held: 3.05. Well below the gap and above the vibrations, the mean gives a refractive index of 1.745.", "Born charges in e, as means over directions: Ca +2.36 (principal values +2.06, +2.39 and +2.63), Al +3.17, Si +3.17, O −1.91 (principal values −2.45, −1.70 and −1.59).", "Static permittivity, with the ions free and the cell held: 8.57. Of the 5.52 that the ions add to the mean, 1.85 comes from the vibration at 438 cm⁻¹ (kinetic energy 50% Al, 32% O and 16% Ca), 1.19 from that at 390 cm⁻¹ (50% O and 40% Al) and 0.51 from that at 182 cm⁻¹ (41% O, 28% Ca, 15% Si and 15% Al). The lowest vibration that adds 0.1 or more is at 153 cm⁻¹ (74% Ca, 15% O and 11% Al), and adds 0.23. The polar vibrations' mean frequency, weighted by what each adds and taken over inverse squares, is 308 cm⁻¹.", "Optical vibrations at Γ, without the longitudinal shift, run from 153 to 1008 cm⁻¹, and number 237. The lowest one's kinetic energy is 74% Ca, 15% O and 11% Al, and the highest one's 60% O and 39% Si. With the field that a long polar wave brings, the polar vibrations reach 1001 cm⁻¹ at most, so the highest frequency is still the 1008 of one that isn't polar."]}, "run_times": {"this_calculation": ["VASP, r²SCAN finite-field permittivity and Born charges with their ground state (80 atoms, 2×2×2 k-mesh): 2.7 h on 16 vCPUs (Intel Xeon).", "VASP, r²SCAN forces in one displaced cell for Γ phonons, 11 runs (80 atoms, 3×3×3 k-mesh): 26 to 58 min each on 16 vCPUs, summing to 6.2 h.", "Together these used 143 vCPU-hours."]}}